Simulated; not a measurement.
{"formula": "Hg3BeS4", "space_group": "I-42m", "property": "Pockels effect", "method": {"name": "r²SCAN perturbation theory for χ⁽²⁾, the Raman tensors, the Born charges and the vibrations at Γ, in a clamped cell at 0 K and at low optical frequency", "program": "The DFT code, with our own scripts for combining those by Veithen, Gonze and Ghosez's formula", "known_error": "In our tests on three crystals whose gaps in r²SCAN are under 1.5 eV, CdSe's r was 0.9 times the measured one, GaAs's 1.4 times, and CuCl's had the wrong sign."}, "notes": ["r is in Voigt's notation, with x, y and z along a, b and c. Symmetry gives the entries that aren't listed, and all change sign in the inverted crystal.", "Each largest value is over all polarisations of the light and directions of the field. The field's sense, which isn't given, is the one that makes r positive, and its parts' signs follow that.", "A field E changes the refractive index n by −n³rE/2.", "The tests that give the known error had no compound of Hg.", "The values leave out spin–orbit coupling."], "caution": "The crystal's structure or ground state is in some doubt; see the notes after the results.", "values": {"largest_r_pm_per_V": 13.7, "largest_n3r_pm_per_V": 306, "largest_n3r_over_the_permittivity_along_the_field_pm_per_V": 15.8, "of_the_largest_r": {"light_polarised": "at θ = 54° from z and φ = 45° from x", "field": "at θ = 56° from z and φ = 45° from x", "electrons_part_pm_per_V": 3.93, "ions_part_pm_per_V": 9.79, "clamped_permittivity_along_the_field": 19.4, "vibrations_that_give_most": [{"frequency_cm-1": 149, "part_pm_per_V": 3.14, "kinetic_energy": "68% on S and 26% on Hg"}, {"frequency_cm-1": 57, "part_pm_per_V": 2.69, "kinetic_energy": "91% on Hg"}, {"frequency_cm-1": 46, "part_pm_per_V": 2.36, "kinetic_energy": "87% on Hg and 11% on S"}]}, "r_pm_per_V": {"r41": 12.0, "r63": 11.7}, "electrons_parts_pm_per_V": {"r41": 3.44, "r63": 3.31}, "ions_parts_pm_per_V": {"r41": 8.52, "r63": 8.41}, "refractive_indices_for_light_polarised": {"across c": 2.834, "along c": 2.78}}, "structure": {"cell": {"a": 5.661, "c": 11.19}, "sites": [["Hg", "2a", 0, 0, 0], ["Hg", "4d", 0, 0.5, 0.25], ["Be", "2b", 0, 0, 0.5], ["S", "8i", 0.2164, 0.2164, 0.39]], "relaxed_in": "r²SCAN", "starting_structure": "a calculated one from the Open Quantum Materials Database"}, "ground_state": {"method": "r²SCAN", "program": "dft", "energy_above_hull_meV_per_atom": 50, "magnetic_order": "none"}, "notes_on_the_results": {"notes": ["The electrons' response keeps r²SCAN's own gap, which is about 0.8 eV on its k-mesh, though a mesh can miss the band edges. The cell is clamped, as above its acoustic resonances, so the part that a piezoelectric strain adds is left out.", "The product n³r is largest for about the same light and field as r.", "The ratio of n³r to the clamped permittivity along the field is largest for about the same light and field as r.", "The remaining notes are on the crystal's structure and ground state.", "Without spin–orbit coupling, a narrow gap in r²SCAN of a compound of Sb, Te, Hg or Tl can be too wide as well as too narrow."]}, "run_times": {"this_property": ["r²SCAN DFPT Raman tensors and χ⁽²⁾ with their ground state (8 atoms, 4×4×4 k-mesh, 11×11×11 k-mesh for the density and further k-points of its own for the field's response): 2.5 min on 16 vCPUs (AMD EPYC).", "r²SCAN DFPT Γ-point phonons, permittivity and Born charges with their ground state (8 atoms, 200 k-points, 600-point k-mesh for the density and further k-points of its own for the field's response): 89 s on 16 vCPUs (AMD EPYC).", "Together these used 64 vCPU-minutes."]}}